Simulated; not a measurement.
{"formula": "Ca2VO3", "space_group": "P-3m1", "property": "quasiparticle band gap", "method": {"name": "G₀W₀ from r²SCAN, without phonons or spin–orbit coupling, but for the values that name the coupling", "program": "VASP 6.6.1", "known_error": "In our tests on 16 magnetic insulators of 3d metals, G₀W₀ from r²SCAN missed the measured gap, mostly an optical one, by 0.35 eV on average and by 1.1 at worst, and was usually too narrow."}, "notes": ["The d orbitals of V are filled as in the ground state, but neither r²SCAN nor G₀W₀ has a U.", "Whether the gap is direct is judged in the zone of the magnetic cell, which is 4 times as large as the crystal's primitive cell and folds its bands.", "Excitations within a partly filled d shell can absorb light far below this gap.", "VASP gives the quasiparticle levels, in the ground state's magnetic order, and our own scripts extrapolate them in k-points and basis and interpolate them between k-points.", "The remaining notes are on the crystal's structure and ground state.", "r²SCAN+U can choose the wrong magnetic order, or give one to a crystal that really has none."], "caution": "Some of these results are doubtful; see the notes after them.", "values": {"band_gap_eV": 3.01, "gap_type": "indirect, but nearly direct", "least_direct_gap_eV": 3.03, "numerical_error_eV": 0.17, "band_gap_with_spin_orbit_eV": 3.01, "band_gap_in_r²SCAN_eV": 1.86, "quasiparticle_weight_at_valence_top": 0.68, "quasiparticle_weight_at_conduction_bottom": 0.77}, "structure": {"cell": {"a": 3.285, "c": 7.888}, "sites": [["Ca", "2d", "1/3", "2/3", 0.3215], ["V", "1a", 0, 0, 0], ["O", "1b", 0, 0, 0.5], ["O", "2d", "1/3", "2/3", 0.8547]], "relaxed_in": "r²SCAN+U (U = 1 eV on V)", "starting_structure": "a calculated one from the Open Quantum Materials Database"}, "ground_state": {"method": "r²SCAN+U", "program": "our DFT code", "energy_above_hull_meV_per_atom": 27, "band_gap_eV": 2.32, "magnetic_order": "antiferromagnetic"}, "notes_on_the_results": {"notes": ["Other k-points, in another valley or along a flat band, lie so near an edge in energy that whether the gap is direct is too close to tell.", "By their charge within the atoms' spheres, at the nearest k-points that were calculated, the states at the top are 73% V d, and those at the bottom 34% Ca d and 28% V d. In these runs r²SCAN's own gap is 1.86 eV. The electrons' permittivity ε∞, in the RPA on r²SCAN's orbitals, is 4.5 on the finest mesh. The quasiparticles' weights Z are 0.68 at the top and 0.77 at the bottom.", "Convergence: meshes of 2 and 8 k-points, with the screening and the empty bands cut off at 100 eV, put the two edge states 2.93 eV apart. Extrapolating the mesh changes that by 0.00 eV, and extrapolating the basis by +0.09 eV. These steps are numerical, and only their sum is G₀W₀'s gap. The basis's effect was found on a coarse mesh, in the chemical cell with parallel spins, with cutoffs of up to 400 eV, and carried to these states by a fit on their orbitals. The gap's numerical error is about ±0.17 eV, mostly from the basis.", "With spin–orbit coupling and the spins along c, the gap is 3.01 eV. The shifts are those of like states in self-consistent r²SCAN+U, at the edges' k-points and others near them in energy. That run has a U of 4 eV, starts from the collinear filling of the d orbitals, and tries no other.", "The remaining notes are on the crystal's structure and ground state.", "The lowest calculated mixture of competing phases rests on the fitted energy of V, with which that metal's compounds are usually off by 0.1 eV for each of its atoms, and seldom by over 0.3. Alloys and other metal-rich compounds of V are left out in r²SCAN+U, and one of them might lower the mixture.", "A non-collinear magnetic order, of which none was calculated, is likely to be lower.", "In its magnetic order, a distortion shifts atoms by up to 0.03 Å, which is averaged out in the structure that is given."]}, "run_times": {"this_property": ["VASP, G₀W₀@r²SCAN quasiparticle energies with ground states in r²SCAN+U and r²SCAN, 4 runs (spin-polarised): from 57 s (6 atoms, 4 k-points, 192 bands, 100 eV screening cutoff) to 9.3 min (24 atoms, 2 k-points, 768 bands, 100 eV screening cutoff) on 16 vCPUs (AMD EPYC), summing to 21 min.", "VASP, G₀W₀@r²SCAN quasiparticle energies with ground states in r²SCAN+U and r²SCAN (24 atoms, 2×2×2 k-mesh, 768 bands, 100 eV screening cutoff, spin-polarised): 36 min on 32 vCPUs (AMD EPYC).", "VASP, r²SCAN+U band energies with and without spin–orbit coupling, including ground states in r²SCAN+U and r²SCAN (24 atoms, 2 k-points, spin-polarised): 26 min on 16 vCPUs (AMD EPYC).", "Together these used 32 vCPU-hours."]}}